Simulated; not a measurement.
{"formula": "CuNi2(PO4)2", "space_group": "P2_1/c", "property": "a calculation that gave no result", "of": {"calculation": "magnetocrystalline anisotropy", "settings": {"functional": "r2SCAN", "self-consistent": false}}, "method": {"name": "magnetocrystalline anisotropy, for the crystal as relaxed in r²SCAN+U (U = 2.4 eV on Ni)", "program": "dft"}, "notes": ["The remaining notes are on the crystal's structure and ground state.", "r²SCAN+U can choose the wrong magnetic order, or give one to a crystal that really has none."], "caution": "The crystal's structure or ground state is in some doubt; see the notes after the results.", "structure": {"cell": {"a": 4.669, "b": 9.453, "c": 7.889, "beta": 125.62}, "sites": [["Cu", "2a", 0, 0, 0], ["Ni", "4e", 0.1762, 0.1246, 0.6489], ["P", "4e", 0.3415, 0.6776, 0.3503], ["O", "4e", 0.0826, 0.584, 0.1599], ["O", "4e", 0.2196, 0.6699, 0.8258], ["O", "4e", 0.2962, 0.1748, 0.1163], ["O", "4e", 0.3875, 0.6121, 0.5458]], "relaxed_in": "r²SCAN+U (U = 2.4 eV on Ni)", "starting_structure": "a calculated one from the Materials Project"}, "ground_state": {"method": "r²SCAN+U", "program": "dft", "energy_above_hull_meV_per_atom": 0, "magnetic_order": "ferrimagnetic"}, "notes_on_the_results": {"notes": ["The anisotropy is not settled, since the spins' response to spin–orbit coupling comes out unstable. An unstable response may be the method's fault, or the calculated collinear order may be no minimum.", "The remaining notes are on the crystal's structure and ground state.", "The crystal has moments on Cu, which has no U, and in our tests on such compounds the gap in r²SCAN+U was typically a third of HSE06's."]}, "run_times": {"this_calculation": ["r²SCAN single point with force-theorem magnetic anisotropy, stopped by an error, 3 runs (26 atoms, 32 k-points, spin-polarised): 43 to 93 s each on 16 vCPUs (AMD EPYC), summing to 3.0 min."]}}